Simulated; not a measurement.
{"formula": "CdS", "space_group": "P6_3mc", "property": "the elastic constants, and the bulk, shear and Young's moduli, in HSE06", "method": {"name": "small strains in HSE06, starting from the crystal as relaxed in HSE06", "program": "dft", "run_in": "HSE06", "as_run": ["The DFT code strained the relaxed crystal in HSE06. Its stresses are corrected for a coarse k-mesh by runs of r²SCAN."], "in_general": "The crystal is relaxed in HSE06, with D3 dispersion if its ground state is in HSE06+D3 or has layers, chains or molecules, and strained slightly along each independent direction, in its magnetic order. Each cell's atoms are relaxed on a coarse k-mesh, and r²SCAN's change of stress on a fine one corrects for that, except in magnetic, correlated or nearly gapless insulators. The moduli are Hill's means at 0 K. The DFT code relaxes the crystal and each strained cell's atoms, and gives the stresses. Our own scripts combine them and fit the constants."}, "notes": ["The DFT code strained the relaxed crystal in HSE06. Its stresses are corrected for a coarse k-mesh by runs of r²SCAN."], "structure": {"cell": {"a": 4.171, "c": 6.774}, "sites": [["Cd", "2b", "1/3", "2/3", 0], ["S", "2b", "1/3", "2/3", 0.3771]], "relaxed_in": "HSE06", "starting_structure": "a measured one from the Crystallography Open Database"}, "values": {"bulk_modulus_in_HSE06_in_GPa": 59, "shear_modulus_in_HSE06_in_GPa": 18, "Young's_modulus_in_HSE06_in_GPa": 50}, "notes_on_the_results": {"notes": ["Elastic constants in GPa (atoms relaxed under strains of about 1%, x along a and y in the plane of a and b): C₁₁ = 85.4, C₁₂ = 49.6, C₁₃ = 42.3, C₃₃ = 92.9, C₄₄ = 16.2.", "A polycrystal, by Hill's mean: bulk modulus 59.1 GPa, shear modulus 18.5 GPa, Young's modulus 50.2 GPa, Poisson's ratio 0.36.", "Held at the hybrid's lattice and not its own, and with its atoms relaxed, r²SCAN gives a bulk modulus of 59.1 GPa and a shear modulus of 17.1 GPa."]}, "run_times": {"this_calculation": ["r²SCAN relaxation in a fixed cell for the elastic constants, 5 runs (4 atoms, 245 k-points): from 7 s (1 step) to 26 s (3 steps) on 4 vCPUs (Intel Xeon), summing to 83 s.", "HSE06 relaxation in a fixed cell for the elastic constants, 4 runs (4 atoms, 75 k-points, 2 steps): 12 to 32 s each on 16 vCPUs (Intel Xeon), summing to 80 s.", "r²SCAN single point for the elastic constants, 8 runs (4 atoms): from 2 s (75 k-points) to 6 s (245 k-points) on 4 vCPUs (Intel Xeon), summing to 28 s.", "Together these used 29 vCPU-minutes."]}}